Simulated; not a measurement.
{"film": "hydrogenated amorphous silicon carbonitride (SiCN:H) with 21% H", "gas": "NH₃", "bond": "Si–H", "reaction": "Si–H + NH₃ → Si–NH₂ + H₂", "method": "Plane-wave PAW DFT in VASP 6.6.1, at Γ, in fixed periodic cells with one molecule and no spin. The learned potential PET-MAD, with D3(BJ), proposed paths from each bond's roomiest sides, chose the bonds that DFT repeats, and chose the optimiser's steps. r²SCAN+rVV10 converged every minimum and saddle on its own forces at 400 eV, and relaxed down both sides of each saddle. Vibrations, and the energies that an outcome or a doubt quotes, are also at those settings. The other energies are single points at those structures, at 600 eV and with harder PAW datasets for most non-metals, in r²SCAN+rVV10, r²SCAN, rev-vdW-DF2 and PBE0-D3(BJ), of which the last three may prefer other structures. The top and the products were also tried as a triplet and with opposed spins, in r²SCAN+rVV10.", "cells": "The film is modelled by 5 periodic cells, with no surface, which were chosen from 12 for a low energy and a wide gap. Each was built from chosen groups, with no dangling bond, by Wooten, Winer and Weaire's bond switching on our own rough springs, at a chosen 2.35 g/cm³, so its chemistry is assumed, and a deposited film has more defects. The learned potential PET-MAD-S 1.6 then relaxed each, with or without a brief anneal, and kept whichever of 60 or more local disturbances lowered it, and r²SCAN+rVV10 relaxed it to zero stress. Relaxing them broke a few bonds in four of the five, so their gaps and their easiest reactions may be those of defects. This record uses 5 of them, with their atoms relaxed again in VASP.", "atoms_in_a_cell": {"Si": 46, "N": 32, "C": 26, "H": 28}, "check_against_measurements": "These reactions missed our check against the literature, which is thin, and covers only H₂O and H₂ at Si–O, Ge–O, Si–Si and Si–N. With zero-point energies, r²SCAN+rVV10's lowest energies of reaction were 0.5 to 1.6 eV under four measured enthalpies, in silica, a sodium silicate and amorphous silicon, with one sign right. That mean error of 1.1 eV, or 530% of their size, misses both our first mark of 35% and the looser 0.3 eV that replaced it. Looking afterwards, we found each measured value between our lowest and typical ones, so these quickly made cells' most strained bonds are probably weaker than those that such measurements see. Only two of three measured orders were right, as H₂ came out harder to free from silicon than from its nitride. Two barriers met their mark of 25% on average, which says little: H₂'s release from silicon was 36% too high, and SiO₂'s typical barrier for H₂O matched a value that a model only extrapolates from the growth of cracks.", "known_errors": "In 14 such reactions of small molecules, all four functionals put the top too low against CCSD(T), by 0.16 to 0.23 eV on average (12 to 18%). So their agreement doesn't bound the error, and a rate may be 10³ to 10⁴ times too high at 25 °C, though tunnelling would raise the true one. Their energies of reaction were 0.03 to 0.05 eV off (4 to 8%). At 26 bonds in films, none of them a sulphide or selenide, our second DFT code agreed in r²SCAN+rVV10 to about 0.01 eV (1 to 2%). So did a 2×2×2 mesh, but for In₂O₃ and silicon's Si–Si, where it was 0.05 to 0.08 eV higher (3 to 13%). The search can miss the molecule's lowest pose near a bond, which leaves a barrier too low. The rest is by the learned potential. In a cell twice as wide, tops moved by 0.05 eV on average (3%) and products by 0.08 eV (13%), mostly down. The choice of random bonds leaves a typical value unsure by about 0.2 eV (11% of a top, and 27% of an energy of reaction), and a lowest value depends on these cells' few most strained bonds. In eight cases of silicon's compounds with no metal, a search with twice the effort moved no lowest or median top or energy of reaction by over 0.07 eV (7% of their mean size).", "definitions": "The molecule H–Y splits across one of the film's bonds M–X, to give M–Y and X–H. Here M is Si, X is H, and Y is the molecule's N. Energies over the free gas include the strain of making room in a cell of fixed volume, which a surface would spare, and which can outweigh the bonds' own energies in a dense film or for a large molecule. The molecule reacts alone, inside the film. A second molecule, a surface, a charge or a radical can lower the barrier greatly. Other reactions, as where H goes to an atom that isn't bonded to M, weren't searched, and may be easier or end lower. These products too may lie lower once they have moved further apart. The top is the path's highest saddle, and the barrier counts from the lowest minimum found before it, which is usually the intact molecule near the bond or bound to M. Its way through the film to that minimum isn't included, and may be the slower step. The potential also proposed other forms of the molecule and of the products near the path's two ends, and the ways between those and the path weren't followed. The energy of reaction is that of the products' lowest form found, with the molecule that leaves taken to the gas. Where the film relaxed lower once the gas was taken away, energies count from that. Rates are for one bond, by harmonic transition-state theory, with no tunnelling or back reaction. Only the molecule, M, X and X's own H vibrate, none more softly than 60 cm⁻¹. A prefactor goes with the barrier as given, and so holds the zero-point term. The rate at 1 bar is the rate once there times the chance that a molecule is there, in equilibrium with an ideal gas, and free energies have each gas at 1 bar. The film needn't last at these temperatures.", "search": "The cells have 30 such bonds. The potential searched 30 at random. At the random ones it found a saddle at 21, other bonds reacting too or instead at 4, products that didn't last at 4 and the molecule falling apart once it was put there at 1. Those counts aren't DFT's.", "summary_eV": {"the lowest top over the free gas": {"r²SCAN+rVV10": 0.5, "r²SCAN": 0.77, "rev-vdW-DF2": 0.6, "PBE0-D3(BJ)": 0.47}, "the barrier at the bond with the lowest top": {"r²SCAN+rVV10": 1.02, "r²SCAN": 1.02, "rev-vdW-DF2": 1.05, "PBE0-D3(BJ)": 1.01}, "the lowest energy of reaction": {"r²SCAN+rVV10": -0.87, "r²SCAN": -0.71, "rev-vdW-DF2": -0.82, "PBE0-D3(BJ)": -0.8}, "a typical top over the free gas": {"r²SCAN+rVV10": 1.91, "r²SCAN": 2.23, "rev-vdW-DF2": 1.9, "PBE0-D3(BJ)": 1.85, "note": "It's over 3 bonds. A doubt at one of them: The path's stretches weren't all joined by saddles' own descents, so it may have a further hump."}, "a typical barrier": {"r²SCAN+rVV10": 1.88, "r²SCAN": 1.92, "rev-vdW-DF2": 1.75, "PBE0-D3(BJ)": 1.9, "note": "It's over 3 bonds. A doubt at one of them: The path's stretches weren't all joined by saddles' own descents, so it may have a further hump."}, "a typical energy of reaction": {"r²SCAN+rVV10": -0.01, "r²SCAN": 0.17, "rev-vdW-DF2": 0.04, "PBE0-D3(BJ)": 0.0, "note": "It's over 3 bonds."}}, "methods_agree_on": {"the sign of the lowest energy of reaction": true, "the sign of a typical energy of reaction": false, "the order of the bonds' tops": true, "the order of their energies of reaction": true}, "bonds": [{"cell": 1, "atoms_M_and_X": [29, 106], "chosen_for": "being typical", "outcome": "The path has 2 saddles. The barrier counts from another minimum of the molecule's, which lies 0.88 eV under the path's start.", "over_the_free_gas_and_the_bare_film_eV": {"before the top": {"r²SCAN+rVV10": 0.2, "r²SCAN": 0.46, "rev-vdW-DF2": 0.38, "PBE0-D3(BJ)": 0.08}, "top": {"r²SCAN+rVV10": 1.75, "r²SCAN": 2.09, "rev-vdW-DF2": 1.73, "PBE0-D3(BJ)": 1.67}, "products": {"r²SCAN+rVV10": -0.11, "r²SCAN": 0.05, "rev-vdW-DF2": -0.04, "PBE0-D3(BJ)": -0.1}}, "barrier_eV": {"r²SCAN+rVV10": 1.54, "r²SCAN": 1.63, "rev-vdW-DF2": 1.35, "PBE0-D3(BJ)": 1.59}, "r²SCAN+rVV10": {"zero-point_energies_to_add_eV": {"before the top": 0.12, "top": 0.02, "products": -0.17}, "top's_imaginary_wavenumber_with_the_rest_of_the_film_held_per_cm": 461, "each_step's_start,_saddle_and_end_over_the_path's_start,_at_the_search's_settings,_eV": [[0.0, 0.66, -0.73], [-1.91, -0.5, -1.17]], "bare_film": {"M's_neighbours_Å": "H 1.49, N 1.76, C 1.92, C 1.93", "X's_neighbours_Å": "Si 1.49", "distances_Å": {"M–X": 1.49}, "Bader_charges": {"M": 2.78, "X": -0.68}, "gap_at_Γ_eV": {"r²SCAN+rVV10": 3.15, "PBE0-D3(BJ)": 4.64}}, "before the top": {"distances_Å": {"M–X": 1.54, "M–Y": 3.66, "Y–H": 1.01, "X–H": 2.94}, "Bader_charges": {"M": 2.84, "X": -0.69, "Y": -1.26, "H": 0.4}, "Y's_neighbours_Å": "H 1.01, H 1.02, H 1.03", "other_bonds_changed": {"made": {"Si(M)–N": 1}}, "gap_at_Γ_eV": {"r²SCAN+rVV10": 3.21, "PBE0-D3(BJ)": 4.69}}, "top": {"distances_Å": {"M–X": 2.32, "M–Y": 1.88, "Y–H": 1.03, "X–H": 1.82}, "Bader_charges": {"M": 2.78, "X": -0.6, "Y": -1.46, "H": 0.48}, "gap_at_Γ_eV": {"r²SCAN+rVV10": 2.54, "PBE0-D3(BJ)": 3.93}}, "products": {"distances_Å": {"M–Y": 1.81}, "Bader_charges": {"M": 2.92, "Y": -1.48}, "Y's_neighbours_Å": "H 1.02, H 1.02, Si 1.81", "other_bonds_changed": {"made": {"Si(M)–N": 1}}, "gap_at_Γ_eV": {"r²SCAN+rVV10": 3.19, "PBE0-D3(BJ)": 4.75}}, "atoms_about_M_at_the_top_Å": "Si(M) 0.00 0.00 0.00; N -0.97 -0.94 -1.20; N(Y) -1.00 -0.80 1.37; C -0.81 1.70 0.32; C 1.78 -0.24 -0.66; H(X) 1.22 -0.13 1.97; H(H) -0.53 -0.54 2.25; H -1.95 -0.42 1.32; H 0.02 2.41 0.24; H -1.11 1.73 1.38; H -1.07 -1.82 1.30; N 0.21 1.71 -2.35; Si 1.64 0.91 -2.25; H 1.29 -2.43 1.28; Si 2.91 1.18 0.11; N 2.09 2.27 1.37; H 0.28 -2.10 2.79; H -2.74 -0.67 3.10; Si 1.99 2.36 3.11; H 1.11 -0.91 4.15; H 3.25 0.46 3.90; N 0.57 -1.23 4.95", "rates": {"25 °C": {"log10_prefactor_per_s": 14.1, "log10_rate_once_there_per_s": -12.0, "log10_rate_at_1_bar_per_s": -25.0, "its_range_over_the_methods": [-30.8, -23.7], "free_energy_of_reaction_eV": -0.14}, "400 °C": {"log10_prefactor_per_s": 13.4, "log10_rate_once_there_per_s": 1.8, "log10_rate_at_1_bar_per_s": -8.5, "its_range_over_the_methods": [-11.1, -7.9], "free_energy_of_reaction_eV": -0.03}, "900 °C": {"log10_prefactor_per_s": 13.2, "log10_rate_once_there_per_s": 6.5, "log10_rate_at_1_bar_per_s": -2.7, "its_range_over_the_methods": [-4.1, -2.3], "free_energy_of_reaction_eV": 0.06}}}, "doubts": ["Some of these results are doubtful; see the notes after them."], "notes_on_the_results": {"doubts": ["The path's stretches weren't all joined by saddles' own descents, so it may have a further hump."]}}, {"cell": 2, "atoms_M_and_X": [1, 105], "chosen_for": "a low top", "outcome": "The path has 2 saddles. The barrier counts from another minimum of the molecule's, which lies 0.56 eV under the path's start.", "over_the_free_gas_and_the_bare_film_eV": {"before the top": {"r²SCAN+rVV10": -0.41, "r²SCAN": -0.15, "rev-vdW-DF2": -0.34, "PBE0-D3(BJ)": -0.44}, "top": {"r²SCAN+rVV10": 0.89, "r²SCAN": 1.18, "rev-vdW-DF2": 0.95, "PBE0-D3(BJ)": 0.8}, "products": {"r²SCAN+rVV10": -0.59, "r²SCAN": -0.42, "rev-vdW-DF2": -0.55, "PBE0-D3(BJ)": -0.53}}, "barrier_eV": {"r²SCAN+rVV10": 1.3, "r²SCAN": 1.32, "rev-vdW-DF2": 1.28, "PBE0-D3(BJ)": 1.24}, "r²SCAN+rVV10": {"zero-point_energies_to_add_eV": {"before the top": 0.08, "top": 0.09, "products": -0.18}, "top's_imaginary_wavenumber_with_the_rest_of_the_film_held_per_cm": 163, "each_step's_start,_saddle_and_end_over_the_path's_start,_at_the_search's_settings,_eV": [[0.0, 0.73, 0.48], [0.48, 0.55, -0.83]], "bare_film": {"M's_neighbours_Å": "H 1.49, C 1.82, C 1.88, C 1.96", "X's_neighbours_Å": "Si 1.49", "distances_Å": {"M–X": 1.49}, "Bader_charges": {"M": 2.72, "X": -0.67}, "gap_at_Γ_eV": {"r²SCAN+rVV10": 3.06, "PBE0-D3(BJ)": 4.65}}, "before the top": {"distances_Å": {"M–X": 1.48, "M–Y": 3.75, "Y–H": 1.02, "X–H": 2.34}, "Bader_charges": {"M": 2.73, "X": -0.67, "Y": -1.2, "H": 0.41}, "Y's_neighbours_Å": "H 1.02, H 1.02, H 1.02", "gap_at_Γ_eV": {"r²SCAN+rVV10": 3.08, "PBE0-D3(BJ)": 4.65}}, "top": {"distances_Å": {"M–X": 2.11, "M–Y": 1.94, "Y–H": 1.02, "X–H": 2.09}, "Bader_charges": {"M": 2.78, "X": -0.69, "Y": -1.44, "H": 0.45}, "other_bonds_changed": {"made": {"Si–H(X)": 1}}, "gap_at_Γ_eV": {"r²SCAN+rVV10": 2.83, "PBE0-D3(BJ)": 4.3}}, "products": {"distances_Å": {"M–Y": 1.71}, "Bader_charges": {"M": 2.86, "Y": -1.67}, "Y's_neighbours_Å": "H 1.01, H 1.02, Si 1.71", "gap_at_Γ_eV": {"r²SCAN+rVV10": 3.08, "PBE0-D3(BJ)": 4.65}}, "atoms_about_M_at_the_top_Å": "Si(M) 0.00 0.00 0.00; C 0.44 0.56 1.66; C 1.40 0.42 -1.17; N(Y) -0.39 -1.57 -1.07; C -1.83 0.63 0.31; H(X) 0.51 -1.74 1.09; H 2.11 -0.37 -0.87; H -0.34 -1.30 -2.06; H 1.14 0.16 -2.22; H(H) 0.28 -2.32 -0.90; H -1.38 -1.92 -0.91; Si -1.24 1.11 2.06; Si 0.06 -1.24 2.58; Si -1.70 2.24 -0.73; H -1.38 -2.99 1.69; N -3.09 -1.98 -0.66; C -0.81 -2.96 2.64; C 1.46 -1.48 3.72; H -1.35 -3.56 -2.76", "rates": {"25 °C": {"log10_prefactor_per_s": 11.4, "log10_rate_once_there_per_s": -10.6, "log10_rate_at_1_bar_per_s": -11.7, "its_range_over_the_methods": [-16.4, -10.2], "free_energy_of_reaction_eV": -0.63}, "400 °C": {"log10_prefactor_per_s": 11.1, "log10_rate_once_there_per_s": 1.3, "log10_rate_at_1_bar_per_s": -2.7, "its_range_over_the_methods": [-4.9, -2.0], "free_energy_of_reaction_eV": -0.55}, "900 °C": {"log10_prefactor_per_s": 10.9, "log10_rate_once_there_per_s": 5.3, "log10_rate_at_1_bar_per_s": 0.4, "its_range_over_the_methods": [-0.8, 0.8], "free_energy_of_reaction_eV": -0.49}}}}, {"cell": 2, "atoms_M_and_X": [7, 110], "chosen_for": "being typical", "outcome": "The path has one saddle. The barrier counts from another minimum of the molecule's, which lies 0.30 eV under the path's start.", "over_the_free_gas_and_the_bare_film_eV": {"before the top": {"r²SCAN+rVV10": -0.41, "r²SCAN": -0.15, "rev-vdW-DF2": -0.34, "PBE0-D3(BJ)": -0.44}, "top": {"r²SCAN+rVV10": 1.91, "r²SCAN": 2.2, "rev-vdW-DF2": 1.91, "PBE0-D3(BJ)": 1.93}, "products": {"r²SCAN+rVV10": 0.01, "r²SCAN": 0.19, "rev-vdW-DF2": 0.11, "PBE0-D3(BJ)": 0.02}}, "barrier_eV": {"r²SCAN+rVV10": 2.31, "r²SCAN": 2.34, "rev-vdW-DF2": 2.25, "PBE0-D3(BJ)": 2.37}, "r²SCAN+rVV10": {"zero-point_energies_to_add_eV": {"before the top": 0.07, "top": -0.04, "products": -0.16}, "top's_imaginary_wavenumber_with_the_rest_of_the_film_held_per_cm": 999, "bare_film": {"M's_neighbours_Å": "H 1.48, N 1.78, C 1.89, C 1.92", "X's_neighbours_Å": "Si 1.48", "distances_Å": {"M–X": 1.48}, "Bader_charges": {"M": 2.78, "X": -0.66}, "gap_at_Γ_eV": {"r²SCAN+rVV10": 3.06, "PBE0-D3(BJ)": 4.65}}, "before the top": {"distances_Å": {"M–X": 1.48, "M–Y": 4.51, "Y–H": 1.02, "X–H": 3.13}, "Bader_charges": {"M": 2.78, "X": -0.67, "Y": -1.21, "H": 0.4}, "Y's_neighbours_Å": "H 1.02, H 1.02, H 1.02", "gap_at_Γ_eV": {"r²SCAN+rVV10": 3.08, "PBE0-D3(BJ)": 4.65}}, "top": {"distances_Å": {"M–X": 1.74, "M–Y": 1.85, "Y–H": 1.54, "X–H": 0.92}, "Bader_charges": {"M": 2.82, "X": -0.4, "Y": -1.52, "H": 0.27}, "gap_at_Γ_eV": {"r²SCAN+rVV10": 3.1, "PBE0-D3(BJ)": 4.68}}, "products": {"distances_Å": {"M–Y": 1.69}, "Bader_charges": {"M": 2.91, "Y": -1.64}, "Y's_neighbours_Å": "H 1.01, H 1.01, Si 1.69", "gap_at_Γ_eV": {"r²SCAN+rVV10": 3.05, "PBE0-D3(BJ)": 4.64}}, "atoms_about_M_at_the_top_Å": "Si(M) 0.00 0.00 0.00; H(X) -0.48 -0.68 -1.53; N 0.78 1.58 0.13; H(H) -1.24 -0.25 -1.24; N(Y) -1.70 0.71 -0.13; C -0.73 -1.38 1.12; C 2.04 -0.53 -0.36; H 1.25 0.55 -1.84; H -1.81 -1.21 1.10; H -1.84 1.63 -0.55; H -2.42 0.50 0.55; Si 2.54 1.36 -0.13; Si -0.10 -0.77 2.79; H 0.40 -2.61 -1.56; N 1.07 0.76 -2.82; H -0.42 -0.38 -3.62; C -0.15 -3.52 -1.27; H -2.64 2.62 1.31; C -1.82 2.42 -2.59; H -2.86 -2.45 -1.66; N -3.32 -0.38 -2.74; C -1.02 -0.82 -4.43", "rates": {"25 °C": {"log10_prefactor_per_s": 13.6, "log10_rate_once_there_per_s": -25.5, "log10_rate_at_1_bar_per_s": -26.4, "its_range_over_the_methods": [-31.3, -26.4], "free_energy_of_reaction_eV": 0.01}, "400 °C": {"log10_prefactor_per_s": 12.4, "log10_rate_once_there_per_s": -4.9, "log10_rate_at_1_bar_per_s": -8.9, "its_range_over_the_methods": [-11.1, -8.9], "free_energy_of_reaction_eV": 0.13}, "900 °C": {"log10_prefactor_per_s": 12.1, "log10_rate_once_there_per_s": 2.1, "log10_rate_at_1_bar_per_s": -2.7, "its_range_over_the_methods": [-3.9, -2.7], "free_energy_of_reaction_eV": 0.24}}}}, {"cell": 2, "atoms_M_and_X": [14, 109], "chosen_for": "low products", "outcome": "The path has one saddle. The barrier counts from another minimum of the molecule's, which lies 0.13 eV under the path's start.", "over_the_free_gas_and_the_bare_film_eV": {"before the top": {"r²SCAN+rVV10": -0.41, "r²SCAN": -0.15, "rev-vdW-DF2": -0.34, "PBE0-D3(BJ)": -0.44}, "top": {"r²SCAN+rVV10": 0.92, "r²SCAN": 1.21, "rev-vdW-DF2": 0.96, "PBE0-D3(BJ)": 0.9}, "products": {"r²SCAN+rVV10": -0.81, "r²SCAN": -0.63, "rev-vdW-DF2": -0.77, "PBE0-D3(BJ)": -0.73}}, "barrier_eV": {"r²SCAN+rVV10": 1.33, "r²SCAN": 1.36, "rev-vdW-DF2": 1.29, "PBE0-D3(BJ)": 1.33}, "r²SCAN+rVV10": {"zero-point_energies_to_add_eV": {"before the top": 0.07, "top": -0.04, "products": -0.17}, "top's_imaginary_wavenumber_with_the_rest_of_the_film_held_per_cm": 1375, "bare_film": {"M's_neighbours_Å": "H 1.49, N 1.71, N 1.76, C 1.92", "X's_neighbours_Å": "Si 1.49", "distances_Å": {"M–X": 1.49}, "Bader_charges": {"M": 2.87, "X": -0.67}, "gap_at_Γ_eV": {"r²SCAN+rVV10": 3.06, "PBE0-D3(BJ)": 4.65}}, "before the top": {"distances_Å": {"M–X": 1.48, "M–Y": 4.05, "Y–H": 1.02, "X–H": 2.37}, "Bader_charges": {"M": 2.88, "X": -0.67, "Y": -1.2, "H": 0.41}, "Y's_neighbours_Å": "H 1.02, H 1.02, H 1.02", "gap_at_Γ_eV": {"r²SCAN+rVV10": 3.08, "PBE0-D3(BJ)": 4.65}}, "top": {"distances_Å": {"M–X": 1.84, "M–Y": 1.84, "Y–H": 1.26, "X–H": 1.08}, "Bader_charges": {"M": 2.96, "X": -0.52, "Y": -1.51, "H": 0.38}, "gap_at_Γ_eV": {"r²SCAN+rVV10": 3.07, "PBE0-D3(BJ)": 4.66}}, "products": {"distances_Å": {"M–Y": 1.72}, "Bader_charges": {"M": 3.0, "Y": -1.62}, "Y's_neighbours_Å": "H 1.02, H 1.02, Si 1.72", "gap_at_Γ_eV": {"r²SCAN+rVV10": 3.05, "PBE0-D3(BJ)": 4.65}}, "atoms_about_M_at_the_top_Å": "Si(M) 0.00 0.00 0.00; N 0.06 -1.21 -1.27; N -1.31 -0.72 0.93; N(Y) -0.62 1.54 -0.79; H(X) 0.15 1.36 1.23; H(H) -0.13 1.87 0.32; C 1.88 -0.34 0.33; H -1.64 1.61 -0.65; H -0.43 1.72 -1.77; Si 1.44 -2.09 -0.44; Si -1.22 -0.22 2.58; C 0.56 -0.61 3.09; H 1.24 1.92 -2.66; N -1.88 1.35 2.96; H 1.97 3.24 -0.13; H -2.42 3.79 -1.43", "rates": {"25 °C": {"log10_prefactor_per_s": 13.7, "log10_rate_once_there_per_s": -8.8, "log10_rate_at_1_bar_per_s": -9.7, "its_range_over_the_methods": [-14.7, -9.4], "free_energy_of_reaction_eV": -0.84}, "400 °C": {"log10_prefactor_per_s": 12.4, "log10_rate_once_there_per_s": 2.5, "log10_rate_at_1_bar_per_s": -1.5, "its_range_over_the_methods": [-3.7, -1.3], "free_energy_of_reaction_eV": -0.75}, "900 °C": {"log10_prefactor_per_s": 12.0, "log10_rate_once_there_per_s": 6.3, "log10_rate_at_1_bar_per_s": 1.5, "its_range_over_the_methods": [0.2, 1.6], "free_energy_of_reaction_eV": -0.69}}}}, {"cell": 2, "atoms_M_and_X": [32, 108], "chosen_for": "being typical", "outcome": "The path has 2 saddles.", "over_the_free_gas_and_the_bare_film_eV": {"before the top": {"r²SCAN+rVV10": 0.31, "r²SCAN": 0.62, "rev-vdW-DF2": 0.41, "PBE0-D3(BJ)": 0.19}, "top": {"r²SCAN+rVV10": 2.08, "r²SCAN": 2.4, "rev-vdW-DF2": 2.06, "PBE0-D3(BJ)": 1.94}, "products": {"r²SCAN+rVV10": 0.07, "r²SCAN": 0.28, "rev-vdW-DF2": 0.06, "PBE0-D3(BJ)": 0.09}}, "barrier_eV": {"r²SCAN+rVV10": 1.77, "r²SCAN": 1.78, "rev-vdW-DF2": 1.65, "PBE0-D3(BJ)": 1.74}, "r²SCAN+rVV10": {"zero-point_energies_to_add_eV": {"before the top": 0.13, "top": 0.11, "products": -0.16}, "top's_imaginary_wavenumber_with_the_rest_of_the_film_held_per_cm": 92, "each_step's_start,_saddle_and_end_over_the_path's_start,_at_the_search's_settings,_eV": [[0.0, 1.76, 1.38], [1.38, 1.41, 0.67]], "bare_film": {"M's_neighbours_Å": "H 1.47, N 1.77, N 1.78, C 1.94", "X's_neighbours_Å": "Si 1.47", "distances_Å": {"M–X": 1.47}, "Bader_charges": {"M": 2.86, "X": -0.67}, "gap_at_Γ_eV": {"r²SCAN+rVV10": 3.06, "PBE0-D3(BJ)": 4.65}}, "before the top": {"distances_Å": {"M–X": 1.45, "M–Y": 3.2, "Y–H": 1.01, "X–H": 1.66}, "Bader_charges": {"M": 2.87, "X": -0.68, "Y": -1.27, "H": 0.4}, "Y's_neighbours_Å": "H 1.01, H 1.02, H 1.03", "gap_at_Γ_eV": {"r²SCAN+rVV10": 3.07, "PBE0-D3(BJ)": 4.65}}, "top": {"distances_Å": {"M–X": 1.51, "M–Y": 1.89, "Y–H": 1.89, "X–H": 1.54}, "Bader_charges": {"M": 2.87, "X": -0.68, "Y": -1.52, "H": 0.47}, "other_bonds_changed": {"made": {"N–H(H)": 1}}, "gap_at_Γ_eV": {"r²SCAN+rVV10": 2.76, "PBE0-D3(BJ)": 4.29}}, "products": {"distances_Å": {"M–Y": 1.72}, "Bader_charges": {"M": 2.94, "Y": -1.69}, "Y's_neighbours_Å": "H 1.02, H 1.02, Si 1.72", "gap_at_Γ_eV": {"r²SCAN+rVV10": 3.1, "PBE0-D3(BJ)": 4.64}}, "atoms_about_M_at_the_top_Å": "Si(M) 0.00 0.00 0.00; H(X) 0.23 -1.07 1.04; N 1.58 -0.32 -0.79; N(Y) -0.90 -1.33 -1.00; N -0.80 1.32 -1.12; C 0.09 1.17 1.75; H -2.00 -0.56 0.67; H(H) -0.96 -2.02 0.76; H -0.94 -1.09 -1.99; H -1.88 -1.54 -0.81; H -0.26 0.27 -2.58; H 2.76 -0.03 0.80; Si 1.80 -2.04 -0.96; C -2.74 -0.61 1.46; N -1.22 -2.73 1.46; C 1.64 -3.11 0.56; Si -1.89 -1.56 2.76; H -3.42 -1.41 1.09; C 1.25 -2.46 -2.72; H -2.13 -3.09 1.13; H 0.67 -2.54 2.92; Si -0.03 -3.88 0.69; Si 2.00 -2.78 2.39; C -0.97 -4.28 -0.98; Si -0.22 -3.60 -2.73", "rates": {"25 °C": {"log10_prefactor_per_s": 12.8, "log10_rate_once_there_per_s": -17.1, "log10_rate_at_1_bar_per_s": -32.1, "its_range_over_the_methods": [-37.5, -29.7], "free_energy_of_reaction_eV": 0.07}, "400 °C": {"log10_prefactor_per_s": 12.5, "log10_rate_once_there_per_s": -0.8, "log10_rate_at_1_bar_per_s": -11.8, "its_range_over_the_methods": [-14.2, -10.8], "free_energy_of_reaction_eV": 0.22}, "900 °C": {"log10_prefactor_per_s": 12.4, "log10_rate_once_there_per_s": 4.8, "log10_rate_at_1_bar_per_s": -4.8, "its_range_over_the_methods": [-6.2, -4.2], "free_energy_of_reaction_eV": 0.37}}}}, {"cell": 3, "atoms_M_and_X": [34, 106], "chosen_for": "a low top", "outcome": "The path has 2 saddles. The barrier counts from another minimum of the molecule's, which lies 0.37 eV under the path's start.", "over_the_free_gas_and_the_bare_film_eV": {"before the top": {"r²SCAN+rVV10": -0.52, "r²SCAN": -0.25, "rev-vdW-DF2": -0.46, "PBE0-D3(BJ)": -0.54}, "top": {"r²SCAN+rVV10": 0.5, "r²SCAN": 0.77, "rev-vdW-DF2": 0.6, "PBE0-D3(BJ)": 0.47}, "products": {"r²SCAN+rVV10": -0.87, "r²SCAN": -0.71, "rev-vdW-DF2": -0.82, "PBE0-D3(BJ)": -0.8}}, "barrier_eV": {"r²SCAN+rVV10": 1.02, "r²SCAN": 1.02, "rev-vdW-DF2": 1.05, "PBE0-D3(BJ)": 1.01}, "r²SCAN+rVV10": {"zero-point_energies_to_add_eV": {"before the top": 0.08, "top": -0.02, "products": -0.17}, "top's_imaginary_wavenumber_with_the_rest_of_the_film_held_per_cm": 761, "each_step's_start,_saddle_and_end_over_the_path's_start,_at_the_search's_settings,_eV": [[0.0, 0.51, 0.37], [0.37, 0.64, 0.17]], "bare_film": {"M's_neighbours_Å": "H 1.49, N 1.71, N 1.74, N 1.79", "X's_neighbours_Å": "Si 1.49", "distances_Å": {"M–X": 1.49}, "Bader_charges": {"M": 2.97, "X": -0.67}, "gap_at_Γ_eV": {"r²SCAN+rVV10": 1.75, "PBE0-D3(BJ)": 3.19}}, "before the top": {"distances_Å": {"M–X": 1.49, "M–Y": 3.98, "Y–H": 1.02, "X–H": 4.13}, "Bader_charges": {"M": 2.97, "X": -0.67, "Y": -1.23, "H": 0.39}, "Y's_neighbours_Å": "H 1.02, H 1.02, H 1.02", "gap_at_Γ_eV": {"r²SCAN+rVV10": 1.77, "PBE0-D3(BJ)": 3.22}}, "top": {"distances_Å": {"M–X": 2.61, "M–Y": 1.79, "Y–H": 1.29, "X–H": 1.03}, "Bader_charges": {"M": 3.09, "X": -0.53, "Y": -1.51, "H": 0.36}, "other_bonds_changed": {"made": {"Si–H(X)": 1}}, "gap_at_Γ_eV": {"r²SCAN+rVV10": 1.72, "PBE0-D3(BJ)": 3.12}}, "products": {"distances_Å": {"M–Y": 1.71}, "Bader_charges": {"M": 3.09, "Y": -1.64}, "Y's_neighbours_Å": "H 1.01, H 1.02, Si 1.71", "gap_at_Γ_eV": {"r²SCAN+rVV10": 1.73, "PBE0-D3(BJ)": 3.17}}, "atoms_about_M_at_the_top_Å": "Si(M) 0.00 0.00 0.00; N -0.34 -1.65 0.11; N 1.60 0.53 0.31; N -0.72 0.05 -1.60; N(Y) -1.02 1.19 0.88; H(H) -0.40 2.11 0.24; H -2.02 1.16 0.65; Si -0.87 -1.66 -1.53; H -0.89 1.29 1.89; H 0.17 -2.40 0.58; H(X) 0.28 2.56 -0.39; Si 2.61 -0.74 1.03; Si 2.38 1.41 -1.06; Si 0.03 0.98 -2.85; N 1.62 0.84 -2.41; H 0.48 2.60 2.82; C -0.60 2.71 -2.70; Si 0.54 3.85 -1.55; H -0.39 4.14 0.81; C 2.44 3.17 -1.64; H -2.32 3.51 1.91; C -0.15 4.91 0.06", "rates": {"25 °C": {"log10_prefactor_per_s": 13.4, "log10_rate_once_there_per_s": -3.9, "log10_rate_at_1_bar_per_s": -4.0, "its_range_over_the_methods": [-7.8, -3.7], "free_energy_of_reaction_eV": -0.91}, "400 °C": {"log10_prefactor_per_s": 12.2, "log10_rate_once_there_per_s": 4.6, "log10_rate_at_1_bar_per_s": 1.1, "its_range_over_the_methods": [-1.0, 1.3], "free_energy_of_reaction_eV": -0.81}, "900 °C": {"log10_prefactor_per_s": 11.8, "log10_rate_once_there_per_s": 7.5, "log10_rate_at_1_bar_per_s": 2.7, "its_range_over_the_methods": [1.6, 2.9], "free_energy_of_reaction_eV": -0.73}}}}], "run_times": ["r²SCAN+rVV10 relaxation of the film alone, in VASP, 5 runs (132 atoms): 229 to 448 s each on 16 vCPUs (AMD EPYC).", "a search for the reaction's paths with the learned potential PET-MAD and D3(BJ), 5 runs (136 atoms): 2,685 to 4,186 s each on 8 vCPUs (AMD EPYC, Intel Xeon).", "r²SCAN+rVV10 search for the saddle and its two sides, in VASP, with the learned potential PET-MAD choosing the steps, 6 runs (136 atoms): 1,631 to 3,256 s each on 16 vCPUs (AMD EPYC, Intel Xeon).", "r²SCAN+rVV10 relaxation of the products, in VASP, with the learned potential PET-MAD choosing the steps, 12 runs (134 atoms): 156 to 691 s each on 16 vCPUs (AMD EPYC, Intel Xeon).", "single points in r²SCAN+rVV10, then rev-vdW-DF2, then r²SCAN, then PBE0-D3(BJ), in VASP, 23 runs (2 to 136 atoms): 162 to 1,521 s each on 16 vCPUs (AMD EPYC, Intel Xeon).", "r²SCAN+rVV10 vibrations of the reacting atoms, by finite differences, in VASP, 24 runs (132 to 136 atoms): 537 to 5,172 s each on 16 vCPUs (AMD EPYC, Intel Xeon).", "r²SCAN+rVV10 single points with no spin, opposed spins and as a triplet, in VASP, 12 runs (134 to 136 atoms): 382 to 810 s each on 16 vCPUs (AMD EPYC, Intel Xeon).", "r²SCAN+rVV10 relaxation of the film once the gas is taken out, in VASP, with the learned potential PET-MAD choosing the steps, 6 runs (132 atoms): 280 to 914 s each on 16 vCPUs (AMD EPYC, Intel Xeon).", "r²SCAN+rVV10 relaxation and vibrations of the free gas, in VASP, 2 runs (2 to 4 atoms): 198 to 650 s each on 16 vCPUs (AMD EPYC, Intel Xeon)."]}